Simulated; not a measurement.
{"material": "A monolayer of CuInP₂S₆, of CuInP₂S₆'s type, at −4% biaxial strain", "series": ["A monolayer of CuInP₂S₆: the biaxial strain changes"], "method": "Plane-wave PAW DFT in VASP, with static nuclei and a dipole correction, for a free-standing layer. It's relaxed in r²SCAN+rVV10 at 600 eV and 6×6 k-points, and everything is relaxed again in each of r²SCAN, PBEsol and LDA. The strain is from each method's own relaxed lattice (positive is tensile), and is held. No larger cell was tried, so an antipolar or other form could lie lower. HSE06 gives single points on the r²SCAN+rVV10 structures, at 600 eV and 6×6 k-points. Levels are generalised Kohn–Sham ones, on the mesh and the lines of symmetry, or for HSE06 on its mesh and at the main method's edges and valleys. Spin–orbit coupling is left out unless it's named, and starts with spin were tried in r²SCAN+rVV10. The layer's type of structure is assumed, and it may never have been made in that form. The polar form is tested by shaking it and relaxing it again without symmetry, in one cell. A reversal is the same in every cell, on the polar form's lattice. Its path is a climbing-image elastic band without symmetry, by way of the lowest of several forms that lie midway between the polarities. Any other of those that lies under that band's top gets a band too, and the lowest top, to within 1%, is the barrier. It's tested for a lower way beside it, by its curvatures or, if it's a midway form, by a shake. HSE06's barrier is only the highest of its energies at the summits and wells of r²SCAN+rVV10's path, and not its own saddle's. Real layers switch by nuclei and moving walls, so the barrier gives no coercive field or Curie temperature. The FFT grids are set by hand, so that compared runs share them, and VASP warns wherever one is under its accurate size.", "definitions": "The cell is hexagonal, with 10 atoms. The polar shift is the height of the mobile ion (Cu or Ag) over the middle of the chalcogens' two planes. The potential's step is the electrostatic potential in the vacuum above less that below, and so is positive where the dipole points up. An electron's vacuum level is that much higher below than above. The polarisation is the dipole per area, which is ε₀ times the step. The barrier is the top of the path over the polar form, with that form's lattice held.", "known_errors": ["Against measurements, r²SCAN+rVV10's mean absolute error, as a share of their mean, is 0.4% for lattice constants (16 values; 8% in changes between like cases, with 15 of 16 the right way; mark met); 21% for polar displacements in the types of NbOI₂ and CuInP₂S₆ (8 values, mostly too low; 33% in changes between like cases, with 5 of 5 the right way; mark missed); 5% for the metals' pairing in NbOI₂'s type (3 values, mostly too high; 16% in changes between like cases, with 3 of 3 the right way; mark met); and it's right on whether one cell is polar, antipolar or centred for 17 of 17 compounds (mark met). The marks are our own, and were set beforehand. Nearly all those measurements are of bulk crystals, and some at room temperature. They don't include the lattices of SnS, SnSe, GeS or GeSe, on which the methods differ far more.", "Polarisations and barriers weren't checked against measurements. In an early sample of these monolayers, r²SCAN+rVV10's barriers differ from the RPA's by 4.6% (4 cases, mostly above, and 8% at worst). A barrier depends steeply on the lattice. Repeats with other shakes and four times the search found no lower form, and moved the relaxed barriers by up to 0.2 meV a cell in SnS, GeSe and In₂Se₃, and 2.5 meV (0.9%) in CuInP₂S₆.", "In an early sample, Quantum ESPRESSO differs from VASP by 0.1% (2 cases, mostly below, and 0.8% at worst) in the polarisation, and 3.0% (2 cases, and 47% at worst) in the barrier. Each such percentage is the sum of the differences' sizes over the sum of the values'. A later case can differ by more than the sample's worst.", "Band edges and gaps weren't checked against measurements. These methods' gaps, HSE06's included, are usually under a free layer's quasiparticle gap."], "verdict": {"r²SCAN+rVV10": "The polar form is a local minimum.", "r²SCAN": "The polar form is a local minimum.", "PBEsol": "The polar form is a local minimum.", "LDA": "The polar form is a local minimum.", "methods_agree_on_whether_it_has_a_stable_polar_form": "yes"}, "form_relaxed_from_a_polar_start": {"r²SCAN+rVV10": {"lattice_A": [5.843], "thickness_A": 3.43, "polar_shift_A": 1.334}, "r²SCAN": {"lattice_A": [5.87], "thickness_A": 3.43, "polar_shift_A": 1.384}, "PBEsol": {"lattice_A": [5.806], "thickness_A": 3.43, "polar_shift_A": 1.374}, "LDA": {"lattice_A": [5.746], "thickness_A": 3.41, "polar_shift_A": 1.382}, "r²SCAN+rVV10_bonds_A": ["In: 3 S at 2.54, 3 S at 2.68", "Cu: 3 S at 2.17"], "tension_along_x_and_y_N_per_m": {"r²SCAN+rVV10": [-5.13, -5.13], "r²SCAN": [-4.92, -4.92], "PBEsol": [-4.84, -4.84], "LDA": [-5.36, -5.36]}, "polarisation_pC_per_m": {"r²SCAN+rVV10": 4.17, "r²SCAN": 4.36, "PBEsol": 3.63, "LDA": 3.59, "HSE06": 4.23}, "potential's_step_V": {"r²SCAN+rVV10": 0.471, "r²SCAN": 0.493, "PBEsol": 0.41, "LDA": 0.406, "HSE06": 0.478}, "gap_eV": {"r²SCAN+rVV10": 2.28, "r²SCAN": 2.284, "PBEsol": 1.811, "PBEsol with spin–orbit coupling": 1.8, "LDA": 1.773, "HSE06": 3.03}, "valence_and_conduction_edges_against_the_vacuum_above_eV": {"r²SCAN+rVV10": [-5.684, -3.404], "r²SCAN": [-5.706, -3.422], "PBEsol": [-5.463, -3.652], "PBEsol with spin–orbit coupling": [-5.451, -3.651], "LDA": [-5.586, -3.814], "HSE06": [-6.213, -3.182]}, "their_places": {"r²SCAN+rVV10": ["Γ", "Γ"], "PBEsol with spin–orbit coupling": ["Γ", "Γ"], "HSE06": ["Γ", "Γ"]}}, "other_forms'_energies_on_that_lattice_meV_per_cell": {"with no polar shift": {"r²SCAN+rVV10": 86.85, "r²SCAN": 148.0, "PBEsol": 74.82, "LDA": 57.18, "HSE06": 60.99}, "with the mobile ion in the middle plane, moved towards the other metal": {"r²SCAN+rVV10": "relaxes to no shift", "r²SCAN": "relaxes to no shift", "PBEsol": 89.97, "LDA": 82.36}, "with the mobile ion in the middle plane, moved towards the phosphorus": {"r²SCAN+rVV10": "relaxes to no shift", "r²SCAN": "relaxes to no shift", "PBEsol": "relaxes to no shift", "LDA": "relaxes to no shift"}}, "reversal_with_the_lattice_held": {"barrier_meV_per_cell": {"r²SCAN+rVV10": 86.85, "r²SCAN": 148.0, "PBEsol": 74.82, "LDA": 63.46, "HSE06": 60.99}, "methods_agree_that_the_top_is_above_the_polar_form": "yes", "route": {"r²SCAN+rVV10": "By the form with no polar shift, which is its top to within 0.5 meV.", "r²SCAN": "By the form with no polar shift, which is its top to within 0.5 meV.", "PBEsol": "By the form with no polar shift, which is its top to within 0.5 meV.", "LDA": "By the form with no polar shift, with a top on each side of that."}, "r²SCAN+rVV10_path": {"note": "The second half is the first one's image.", "distance_over_all_atoms_A": [0.0, 0.24, 0.47, 0.71, 0.94, 1.17, 1.42], "energy_meV_per_cell": [0.0, 15.9, 41.8, 62.4, 75.2, 83.8, 86.9], "polar_shift_A": [1.33, 1.1, 0.88, 0.66, 0.44, 0.23, 0.0], "potential's_step_V": [0.47, 0.4, 0.33, 0.24, 0.16, 0.08, 0.0], "bonds_at_the_top_A": ["Cu: 6 S at 2.52", "In: 6 S at 2.61"], "largest_force_left_at_the_top_eV_per_A": 0.003}}, "r²SCAN+rVV10_structure_relaxed_from_a_polar_start": {"cell_A": [[5.0603, -2.9216, 0.0], [5.0603, 2.9216, 0.0], [0.0, 0.0, 18.0]], "fractional_positions": {"Cu": "0.3333 0.3333 0.5745", "In": "0.6667 0.6667 0.4859", "P": "0.0000 0.0000 0.5596; 0.0000 0.0000 0.4350", "S": "0.9628 0.3451 0.5956; 0.6567 0.3148 0.4051; 0.6921 0.9628 0.5956; 0.0285 0.6567 0.4051; 0.3451 0.6921 0.5956; 0.3148 0.0285 0.4051"}}, "run_times": ["r²SCAN+rVV10 relaxation in VASP, 3 runs (10 atoms): 679 to 843 s each on 32 vCPUs (AMD EPYC, Intel Xeon).", "r²SCAN+rVV10 relaxation in VASP, 7 runs (10 atoms): 433 to 1,855 s each on 16 vCPUs (AMD EPYC, Intel Xeon).", "r²SCAN+rVV10 single point and bands in VASP (10 atoms): 234 s on 32 vCPUs (Intel Xeon).", "r²SCAN+rVV10 elastic band in VASP, 2 runs (10 atoms): 557 to 1,881 s each on 32 vCPUs (AMD EPYC, Intel Xeon).", "r²SCAN relaxation in VASP, 7 runs (10 atoms): 450 to 1,829 s each on 16 vCPUs (AMD EPYC, Intel Xeon).", "r²SCAN single point and bands in VASP (10 atoms): 212 s on 32 vCPUs (AMD EPYC).", "r²SCAN relaxation in VASP, 2 runs (10 atoms): 568 to 785 s each on 32 vCPUs (AMD EPYC).", "r²SCAN elastic band in VASP, 2 runs (10 atoms): 583 to 2,053 s each on 32 vCPUs (AMD EPYC).", "PBEsol relaxation in VASP, 5 runs (10 atoms): 407 to 1,542 s each on 8 vCPUs (AMD EPYC, Intel Xeon).", "PBEsol single point and bands in VASP (10 atoms): 162 s on 16 vCPUs (AMD EPYC).", "PBEsol single point and bands with spin–orbit coupling in VASP (10 atoms): 758 s on 32 vCPUs (AMD EPYC).", "PBEsol relaxation in VASP, 2 runs (10 atoms): 615 to 1,142 s each on 16 vCPUs (AMD EPYC).", "PBEsol elastic band in VASP (10 atoms): 1,356 s on 32 vCPUs (AMD EPYC).", "LDA relaxation in VASP, 5 runs (10 atoms): 279 to 1,141 s each on 8 vCPUs (AMD EPYC).", "LDA single point and bands in VASP (10 atoms): 216 s on 16 vCPUs (AMD EPYC).", "LDA relaxation in VASP, 3 runs (10 atoms): 543 to 933 s each on 16 vCPUs (AMD EPYC).", "LDA elastic band in VASP, 2 runs (10 atoms): 1,321 to 2,493 s each on 32 vCPUs (AMD EPYC, Intel Xeon).", "HSE06 single point in VASP, 2 runs (10 atoms): 1,406 to 1,752 s each on 32 vCPUs (AMD EPYC, Intel Xeon).", "r²SCAN+rVV10 single points with spin in VASP, 2 runs (10 atoms): 321 to 392 s each on 16 vCPUs (AMD EPYC)."]}